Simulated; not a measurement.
{"formula": "HfRuPtCu", "space_group": "Pmmm", "property": "electric field gradients and quadrupole couplings", "method": {"name": "r²SCAN", "program": "dft", "known_error": "These runs use the DFT code's usual PAW data, as the ground state did."}, "notes": ["The gradients are for atoms at rest. Vzz is the tensor's principal value of largest size. A coupling is the size of eQVzz/h, for the isotope's tabulated quadrupole moment Q (Stone, IAEA, INDC(NDS)-0833, 2021).", "Spin–orbit coupling is left out, which can move the gradients at and beside Hf and Pt. In our tests it moved some heavy elements' by next to nothing, and Bi's in Bi₂Se₃ by over half.", "We haven't compared a gradient at Pt with measurement, so the known error doesn't cover it.", "The gradients are those of the magnetic state, whose order, uneven filling of the orbitals or slight distortion can give a site a gradient or an asymmetry that the structure's symmetry forbids. Where it makes a site's atoms differ, the largest is given. An NQR line leaves out the hyperfine field of that order, which would split it.", "The remaining notes are on the crystal's structure and ground state.", "The magnetic orders were compared without spin–orbit coupling, which is strong on Ru, and can change which is lowest."], "caution": "Some of these results are doubtful; see the notes after them.", "values": {"sites": {"Hf": {"Vzz_1e21_V_per_m2": -5.87, "asymmetry": 0.1, "isotope": "177Hf", "quadrupole_coupling_size_MHz": 478, "highest_NQR_line_MHz": 102}, "Ru": {"Vzz_1e21_V_per_m2": -6.68, "asymmetry": 0.62, "isotope": "101Ru", "quadrupole_coupling_size_MHz": 74.3, "highest_NQR_line_MHz": 21.0}, "Pt": {"Vzz_1e21_V_per_m2": 18.4, "asymmetry": 0.25, "Vzz_axis": "along a"}, "Cu": {"Vzz_1e21_V_per_m2": -1.82, "asymmetry": 0.6, "isotope": "63Cu", "quadrupole_coupling_size_MHz": 9.66, "highest_NQR_line_MHz": 5.11}}}, "structure": {"cell": {"a": 3.682, "b": 3.946, "c": 4.12}, "sites": [["Hf", "1a", 0, 0, 0], ["Ru", "1f", 0.5, 0.5, 0], ["Pt", "1d", 0.5, 0, 0.5], ["Cu", "1g", 0, 0.5, 0.5]], "relaxed_in": "r²SCAN", "starting_structure": "a calculated one from the Alexandria database"}, "ground_state": {"method": "r²SCAN", "program": "dft", "energy_above_hull_meV_per_atom": 75, "magnetic_order": "ferromagnetic"}, "notes_on_the_results": {"notes": ["By Löwdin's projections in the DFT code, Pt's d orbitals hold 8.97 electrons, and dxy + dx²−y² − (dxz + dyz)/2 − dz² is −0.05, with z along the axis of Vzz. These counts move charge from anions to cations, so they compare only between sites with like neighbours, and to about 0.03 electron. A positive imbalance makes Vzz more positive, but uneven p orbitals, which aren't counted, often outweigh it.", "The gradient at Pt is what is left of large parts that cancel.", "At Hf, Ru and Cu, a coarser mesh of k-points may change the gradient by up to a quarter, or by 0.04 × 10²¹ V/m² where it is small.", "The remaining notes are on the crystal's structure and ground state.", "DFT often gives a metal weak moments that the real one lacks, so this one's may not be real."]}, "run_times": {"this_property": ["r²SCAN single point with electric field gradients (4 atoms, 15,960 k-points, spin-polarised): 2.1 min on 16 vCPUs (Intel Xeon).", "r²SCAN single point with electric field gradients on a coarser k-mesh as a check (4 atoms, 6,630 k-points, spin-polarised): 90 s on 16 vCPUs (Intel Xeon).", "r²SCAN single point (4 atoms, 3,432 k-points, spin-polarised): 60 s on 16 vCPUs (Intel Xeon).", "Together these used 74 vCPU-minutes."]}}